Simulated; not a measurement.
{"material": "amorphous Lu₂Si₂O₇ on GaN", "family": "amorphous insulators on GaN and silicon carbide", "design": {"channel": "GaN", "host": "Si", "guest": "Lu", "share": 0.5, "nitrogen": 0}, "what": "one periodic stack of amorphous Lu₂Si₂O₇ and GaN(0001), with two interfaces", "formula": "Ga120Lu20H18N120O79Si20", "method": "Quenched from the melt with the learned potential PET-MAD, and partly relaxed in r²SCAN with the channel's inner planes held. The barriers use this stack's line-up, HSE06 edges for the channel, and dielectric-dependent PBE0 edges for the vibrating glass. The channel is two mirrored halves, whose backs are capped with hydrogen and face each other across a gap.", "check_against_measurements": {"summary": "Barriers for holes were compared with 18 photoemission values from three groups, mostly of simple oxides on GaN. A change of insulator within one group's values was 0.63 eV off, against 1.03 eV for predicting no change, but among the metal oxides alone it was hardly better than predicting no change. Barriers for electrons failed the same check (1.6 eV off, no better than no change), and oxynitrides, the interface's own dipole and the other properties are unchecked.", "properties": {"barrier for holes": {"bar": "missed, with an error in a change of 0.63 eV, where 0.5 was allowed and predicting no change gives 1.03", "least_change_taken_as_resolved": "0.65 eV"}}, "failed": {"barrier for electrons": "an error in a change of 1.63 eV, against a bar of 0.50 and 1.60 for predicting no change"}}, "known_limit": "Against 12 measured cases on GaN and SiC, ten of this method's conduction edges were within about 0.8 eV, as often high as low. MgO's was about 3 eV too low, and that of an oxide of Al and Ti 1.5 eV too high. So a change in the barrier for electrons between insulators was no better than predicting none.", "caveats": ["By our own rule, a cell is partly crystallised if its cations' strongest Bragg peak is over half a perfect crystal's. Glassy ones have 0.15 to 0.4 of it, and some lie between.", "The hybrid's gaps of these glasses can miss those of real films by about 2 eV either way. Silica's is 9.9 eV against a measured 8.9 (Afanas'ev and Stesmans, 2000), and MgO's barriers on GaN are 2.3 eV for holes and 0.1 for electrons, against a measured 1.2 and 2.8 (Supardan and colleagues, 2019)."], "against_photoemission": "This very pair wasn't compared. In the check's SiO₂ on GaN, the barrier for holes is within 0.1 eV of the median of 2 series of measurements (whose values span 1.2 eV). This design may miss by another amount.", "quench_ps": 13.8, "partly_crystallised": false, "strongest_bragg_peak_of_the_cations": 0.21, "barriers_ev": {"electrons": 2.452, "holes": 1.811}, "r2scan_gap_at_one_k_point_ev": 2.326, "largest_force_left_ev_angstrom": 0.053, "structure_from_learned_potential": {"lattice_angstrom": [[9.567, 5.524, 0.0], [-9.567, 5.524, 0.0], [0.0, 0.0, 45.566]], "sites_fractional": [["Ga", 0.0039, 0.5052, 0.6167], ["Ga", 0.1701, 0.8383, 0.6203], ["Ga", 0.0046, 0.003, 0.6184], ["Ga", 0.1648, 0.3371, 0.6172], ["Ga", 0.3359, 0.6694, 0.6131], ["Ga", 0.3368, 0.173, 0.6167], ["Ga", 0.5047, 0.5004, 0.613], ["Ga", 0.6708, 0.8363, 0.6166], ["Ga", 0.4999, 0.9966, 0.6146], ["Ga", 0.6674, 0.3314, 0.613], ["Ga", 0.8334, 0.6653, 0.614], ["Ga", 0.8322, 0.1673, 0.6124], ["N", 0.1681, 0.6734, 0.6021], ["N", 0.3332, 0.0019, 0.6028], ["N", 0.1667, 0.1715, 0.6027], ["N", 0.3341, 0.4976, 0.602], ["N", 0.5058, 0.8341, 0.6006], ["N", 0.5027, 0.3343, 0.6002], ["N", 0.669, 0.6698, 0.6009], ["N", 0.8384, 0.0007, 0.6018], ["N", 0.6635, 0.165, 0.6002], ["N", 0.8361, 0.499, 0.6011], ["N", 0.0028, 0.835, 0.6039], ["N", 0.002, 0.338, 0.6016], ["Ga", 0.1662, 0.6684, 0.5592], ["Ga", 0.3325, 0.9997, 0.5596], ["Ga", 0.1663, 0.1673, 0.5596], ["Ga", 0.3327, 0.4988, 0.5587], ["Ga", 0.5016, 0.8338, 0.5583], ["Ga", 0.4996, 0.3325, 0.558], ["Ga", 0.6671, 0.6678, 0.5583], ["Ga", 0.8344, 0.9992, 0.559], ["Ga", 0.6657, 0.1661, 0.5578], ["Ga", 0.8343, 0.4997, 0.5584], ["Ga", 0.0017, 0.8345, 0.5599], ["Ga", 0.0012, 0.3348, 0.5588], ["N", 0.0, 0.5, 0.5447], ["N", 0.1667, 0.8333, 0.5447], ["N", 0.0, 0.0, 0.5447], ["N", 0.1667, 0.3333, 0.5447], ["N", 0.3333, 0.6667, 0.5447], ["N", 0.3333, 0.1667, 0.5447], ["N", 0.5, 0.5, 0.5447], ["N", 0.6667, 0.8333, 0.5447], ["N", 0.5, 0.0, 0.5447], ["N", 0.6667, 0.3333, 0.5447], ["N", 0.8333, 0.6667, 0.5447], ["N", 0.8333, 0.1667, 0.5447], ["Ga", 0.0, 0.5, 0.5018], ["Ga", 0.1667, 0.8333, 0.5018], ["Ga", 0.0, 0.0, 0.5018], ["Ga", 0.1667, 0.3333, 0.5018], ["Ga", 0.3333, 0.6667, 0.5018], ["Ga", 0.3333, 0.1667, 0.5018], ["Ga", 0.5, 0.5, 0.5018], ["Ga", 0.6667, 0.8333, 0.5018], ["Ga", 0.5, 0.0, 0.5018], ["Ga", 0.6667, 0.3333, 0.5018], ["Ga", 0.8333, 0.6667, 0.5018], ["Ga", 0.8333, 0.1667, 0.5018], ["N", 0.1667, 0.6667, 0.4877], ["N", 0.3333, 1.0, 0.4877], ["N", 0.1667, 0.1667, 0.4877], ["N", 0.3333, 0.5, 0.4877], ["N", 0.5, 0.8333, 0.4877], ["N", 0.5, 0.3333, 0.4877], ["N", 0.6667, 0.6667, 0.4877], ["N", 0.8333, 1.0, 0.4877], ["N", 0.6667, 0.1667, 0.4877], ["N", 0.8333, 0.5, 0.4877], ["N", 0.0, 0.8333, 0.4877], ["N", 1.0, 0.3333, 0.4877], ["Ga", 0.1667, 0.6667, 0.4448], ["Ga", 0.3333, 1.0, 0.4448], ["Ga", 0.1667, 0.1667, 0.4448], ["Ga", 0.3333, 0.5, 0.4448], ["Ga", 0.5, 0.8333, 0.4448], ["Ga", 0.5, 0.3333, 0.4448], ["Ga", 0.6667, 0.6667, 0.4448], ["Ga", 0.8333, 1.0, 0.4448], ["Ga", 0.6667, 0.1667, 0.4448], ["Ga", 0.8333, 0.5, 0.4448], ["Ga", 0.0, 0.8333, 0.4448], ["Ga", 1.0, 0.3333, 0.4448], ["N", 0.0, 0.5, 0.4307], ["N", 0.1667, 0.8333, 0.4307], ["N", 0.0, 0.0, 0.4307], ["N", 0.1667, 0.3333, 0.4307], ["N", 0.3333, 0.6667, 0.4307], ["N", 0.3333, 0.1667, 0.4307], ["N", 0.5, 0.5, 0.4307], ["N", 0.6667, 0.8333, 0.4307], ["N", 0.5, 0.0, 0.4307], ["N", 0.6667, 0.3333, 0.4307], ["N", 0.8333, 0.6667, 0.4307], ["N", 0.8333, 0.1667, 0.4307], ["Ga", 0.0, 0.5, 0.3878], ["Ga", 0.1667, 0.8333, 0.3878], ["Ga", 0.0, 0.0, 0.3878], ["Ga", 0.1667, 0.3333, 0.3878], ["Ga", 0.3333, 0.6667, 0.3878], ["Ga", 0.3333, 0.1667, 0.3878], ["Ga", 0.5, 0.5, 0.3878], ["Ga", 0.6667, 0.8333, 0.3878], ["Ga", 0.5, 0.0, 0.3878], ["Ga", 0.6667, 0.3333, 0.3878], ["Ga", 0.8333, 0.6667, 0.3878], ["Ga", 0.8333, 0.1667, 0.3878], ["N", 0.1667, 0.6667, 0.3737], ["N", 0.3333, 1.0, 0.3737], ["N", 0.1667, 0.1667, 0.3737], ["N", 0.3333, 0.5, 0.3737], ["N", 0.5, 0.8333, 0.3737], ["N", 0.5, 0.3333, 0.3737], ["N", 0.6667, 0.6667, 0.3737], ["N", 0.8333, 1.0, 0.3737], ["N", 0.6667, 0.1667, 0.3737], ["N", 0.8333, 0.5, 0.3737], ["N", 0.0, 0.8333, 0.3737], ["N", 1.0, 0.3333, 0.3737], ["H", 0.3333, 1.0, 0.3513], ["H", 0.1667, 0.1667, 0.3513], ["H", 0.3333, 0.5, 0.3513], ["H", 0.5, 0.8333, 0.3513], ["H", 0.6667, 0.6667, 0.3513], ["H", 0.6667, 0.1667, 0.3513], ["H", 0.8333, 0.5, 0.3513], ["H", 0.0, 0.8333, 0.3513], ["H", 1.0, 0.3333, 0.3513], ["Ga", 0.0026, 0.5062, 0.0049], ["Ga", 0.166, 0.8379, 0.9964], ["Ga", 0.9995, 0.0047, 0.0001], ["Ga", 0.1649, 0.3387, 0.0061], ["Ga", 0.3312, 0.6732, 0.9968], ["Ga", 0.328, 0.1716, 0.0013], ["Ga", 0.4945, 0.5006, 0.0015], ["Ga", 0.6641, 0.8281, 0.9989], ["Ga", 0.493, 0.001, 0.0014], ["Ga", 0.6615, 0.3365, 0.0006], ["Ga", 0.8338, 0.6622, 0.9991], ["Ga", 0.8339, 0.1753, 0.9993], ["N", 0.17, 0.6774, 0.0144], ["N", 0.3256, 0.0037, 0.0143], ["N", 0.1624, 0.1688, 0.016], ["N", 0.331, 0.5083, 0.0149], ["N", 0.5016, 0.8346, 0.0133], ["N", 0.4944, 0.3346, 0.015], ["N", 0.6688, 0.666, 0.0136], ["N", 0.829, 0.0019, 0.0116], ["N", 0.6642, 0.1696, 0.0132], ["N", 0.8309, 0.4991, 0.0151], ["N", 0.9963, 0.8345, 0.0123], ["N", 0.9963, 0.335, 0.017], ["Ga", 0.1693, 0.67, 0.0569], ["Ga", 0.3313, 0.9997, 0.0569], ["Ga", 0.1664, 0.1659, 0.0582], ["Ga", 0.3339, 0.5028, 0.0575], ["Ga", 0.5, 0.8327, 0.0563], ["Ga", 0.4991, 0.3332, 0.0575], ["Ga", 0.6678, 0.6671, 0.0567], ["Ga", 0.8325, 0.0001, 0.0561], ["Ga", 0.6666, 0.1671, 0.0566], ["Ga", 0.8325, 0.5, 0.0577], ["Ga", 0.0003, 0.8331, 0.056], ["Ga", 0.9987, 0.3329, 0.0587], ["N", 0.0, 0.5, 0.071], ["N", 0.1667, 0.8333, 0.071], ["N", 0.0, 0.0, 0.071], ["N", 0.1667, 0.3333, 0.071], ["N", 0.3333, 0.6667, 0.071], ["N", 0.3333, 0.1667, 0.071], ["N", 0.5, 0.5, 0.071], ["N", 0.6667, 0.8333, 0.071], ["N", 0.5, 0.0, 0.071], ["N", 0.6667, 0.3333, 0.071], ["N", 0.8333, 0.6667, 0.071], ["N", 0.8333, 0.1667, 0.071], ["Ga", 0.0, 0.5, 0.114], ["Ga", 0.1667, 0.8333, 0.114], ["Ga", 0.0, 0.0, 0.114], ["Ga", 0.1667, 0.3333, 0.114], ["Ga", 0.3333, 0.6667, 0.114], ["Ga", 0.3333, 0.1667, 0.114], ["Ga", 0.5, 0.5, 0.114], ["Ga", 0.6667, 0.8333, 0.114], ["Ga", 0.5, 0.0, 0.114], ["Ga", 0.6667, 0.3333, 0.114], ["Ga", 0.8333, 0.6667, 0.114], ["Ga", 0.8333, 0.1667, 0.114], ["N", 0.1667, 0.6667, 0.128], ["N", 0.3333, 1.0, 0.128], ["N", 0.1667, 0.1667, 0.128], ["N", 0.3333, 0.5, 0.128], ["N", 0.5, 0.8333, 0.128], ["N", 0.5, 0.3333, 0.128], ["N", 0.6667, 0.6667, 0.128], ["N", 0.8333, 1.0, 0.128], ["N", 0.6667, 0.1667, 0.128], ["N", 0.8333, 0.5, 0.128], ["N", 0.0, 0.8333, 0.128], ["N", 1.0, 0.3333, 0.128], ["Ga", 0.1667, 0.6667, 0.171], ["Ga", 0.3333, 1.0, 0.171], ["Ga", 0.1667, 0.1667, 0.171], ["Ga", 0.3333, 0.5, 0.171], ["Ga", 0.5, 0.8333, 0.171], ["Ga", 0.5, 0.3333, 0.171], ["Ga", 0.6667, 0.6667, 0.171], ["Ga", 0.8333, 1.0, 0.171], ["Ga", 0.6667, 0.1667, 0.171], ["Ga", 0.8333, 0.5, 0.171], ["Ga", 0.0, 0.8333, 0.171], ["Ga", 1.0, 0.3333, 0.171], ["N", 0.0, 0.5, 0.185], ["N", 0.1667, 0.8333, 0.185], ["N", 0.0, 0.0, 0.185], ["N", 0.1667, 0.3333, 0.185], ["N", 0.3333, 0.6667, 0.185], ["N", 0.3333, 0.1667, 0.185], ["N", 0.5, 0.5, 0.185], ["N", 0.6667, 0.8333, 0.185], ["N", 0.5, 0.0, 0.185], ["N", 0.6667, 0.3333, 0.185], ["N", 0.8333, 0.6667, 0.185], ["N", 0.8333, 0.1667, 0.185], ["Ga", 0.0, 0.5, 0.228], ["Ga", 0.1667, 0.8333, 0.228], ["Ga", 0.0, 0.0, 0.228], ["Ga", 0.1667, 0.3333, 0.228], ["Ga", 0.3333, 0.6667, 0.228], ["Ga", 0.3333, 0.1667, 0.228], ["Ga", 0.5, 0.5, 0.228], ["Ga", 0.6667, 0.8333, 0.228], ["Ga", 0.5, 0.0, 0.228], ["Ga", 0.6667, 0.3333, 0.228], ["Ga", 0.8333, 0.6667, 0.228], ["Ga", 0.8333, 0.1667, 0.228], ["N", 0.1667, 0.6667, 0.242], ["N", 0.3333, 1.0, 0.242], ["N", 0.1667, 0.1667, 0.242], ["N", 0.3333, 0.5, 0.242], ["N", 0.5, 0.8333, 0.242], ["N", 0.5, 0.3333, 0.242], ["N", 0.6667, 0.6667, 0.242], ["N", 0.8333, 1.0, 0.242], ["N", 0.6667, 0.1667, 0.242], ["N", 0.8333, 0.5, 0.242], ["N", 0.0, 0.8333, 0.242], ["N", 1.0, 0.3333, 0.242], ["H", 0.3333, 1.0, 0.2644], ["H", 0.1667, 0.1667, 0.2644], ["H", 0.3333, 0.5, 0.2644], ["H", 0.5, 0.8333, 0.2644], ["H", 0.6667, 0.6667, 0.2644], ["H", 0.6667, 0.1667, 0.2644], ["H", 0.8333, 0.5, 0.2644], ["H", 0.0, 0.8333, 0.2644], ["H", 1.0, 0.3333, 0.2644], ["O", 0.9829, 0.684, 0.9027], ["Lu", 0.1529, 0.6675, 0.9289], ["O", 0.0322, 0.0965, 0.7676], ["O", 0.6383, 0.1834, 0.8065], ["O", 0.3921, 0.4007, 0.7124], ["O", 0.6223, 0.8509, 0.767], ["O", 0.68, 0.9715, 0.8252], ["O", 0.8712, 0.231, 0.96], ["O", 0.313, 0.9626, 0.8019], ["O", 0.1375, 0.3187, 0.9646], ["O", 0.5114, 0.7423, 0.6987], ["O", 0.2999, 0.1911, 0.9603], ["Si", 0.7165, 0.2361, 0.905], ["Lu", 0.373, 0.075, 0.9294], ["Si", 0.0197, 0.3627, 0.9503], ["O", 0.8432, 0.2007, 0.9024], ["O", 0.1559, 0.2388, 0.9154], ["O", 0.7705, 0.4049, 0.9141], ["Lu", 0.9496, 0.1432, 0.6808], ["Lu", 0.1024, 0.4149, 0.874], ["O", 0.7297, 0.0118, 0.7011], ["Lu", 0.6492, 0.2831, 0.768], ["O", 0.9255, 0.9844, 0.901], ["Si", 0.3097, 0.8075, 0.8728], ["O", 0.5908, 0.1111, 0.9214], ["O", 0.8206, 0.5636, 0.7831], ["Lu", 0.2544, 0.6199, 0.7519], ["Si", 0.2845, 0.0099, 0.8335], ["Lu", 0.8736, 0.7002, 0.6976], ["O", 0.9487, 0.3252, 0.6976], ["Si", 0.3679, 0.9857, 0.7344], ["O", 0.276, 0.3796, 0.8652], ["Lu", 0.5131, 0.9577, 0.7952], ["O", 0.2297, 0.9976, 0.741], ["O", 0.1841, 0.0101, 0.9061], ["O", 0.0947, 0.6208, 0.775], ["O", 0.8738, 0.404, 0.754], ["O", 0.6112, 0.4347, 0.8604], ["O", 0.4004, 0.7105, 0.7919], ["Si", 0.1328, 0.2277, 0.7466], ["O", 0.4151, 0.1581, 0.8448], ["O", 0.6514, 0.566, 0.9213], ["O", 0.5306, 0.4972, 0.6544], ["O", 0.4888, 0.6631, 0.9126], ["Lu", 0.6515, 0.1485, 0.6789], ["O", 0.896, 0.8305, 0.7813], ["O", 0.8156, 0.1511, 0.7549], ["O", 0.5093, 0.9794, 0.6546], ["O", 0.284, 0.2872, 0.7616], ["O", 0.0243, 0.5267, 0.657], ["Lu", 0.8208, 0.962, 0.7504], ["Lu", 0.9994, 0.8602, 0.9255], ["O", 0.9266, 0.4213, 0.8554], ["Lu", 0.5131, 0.8765, 0.9336], ["O", 0.3437, 0.6662, 0.6524], ["O", 0.8034, 0.6175, 0.6536], ["Lu", 0.165, 0.1483, 0.8753], ["Si", 0.9361, 0.3011, 0.766], ["O", 0.0289, 0.0391, 0.9595], ["O", 0.657, 0.2302, 0.8709], ["O", 0.4526, 0.8653, 0.8534], ["Si", 0.0744, 0.4489, 0.6797], ["Si", 0.6036, 0.867, 0.8526], ["O", 0.8131, 0.1681, 0.6517], ["Lu", 0.3425, 0.8133, 0.6816], ["O", 0.4731, 0.5158, 0.9626], ["Si", 0.6725, 0.8482, 0.6903], ["O", 0.7062, 0.8393, 0.6563], ["Lu", 0.1189, 0.9722, 0.7824], ["Lu", 0.2193, 0.061, 0.6848], ["O", 0.2161, 0.642, 0.8778], ["Lu", 0.4846, 0.5275, 0.876], ["Si", 0.1585, 0.1903, 0.9477], ["O", 0.1034, 0.1623, 0.7138], ["O", 0.0282, 0.0211, 0.6591], ["Si", 0.7996, 0.6862, 0.8003], ["O", 0.3336, 0.7015, 0.957], ["O", 0.5478, 0.3885, 0.7591], ["O", 0.4524, 0.9843, 0.9631], ["O", 0.6553, 0.3341, 0.6553], ["O", 0.2343, 0.8826, 0.8568], ["O", 0.0369, 0.5046, 0.9656], ["Si", 0.729, 0.4904, 0.9396], ["O", 0.9528, 0.3119, 0.8005], ["O", 0.9639, 0.1655, 0.8608], ["Si", 0.5313, 0.6933, 0.7802], ["O", 0.1483, 0.3654, 0.6601], ["O", 0.3454, 0.8647, 0.9069], ["O", 0.1456, 0.8342, 0.9561], ["O", 0.4406, 0.5639, 0.7565], ["O", 0.7865, 0.8247, 0.7108], ["O", 0.3408, 0.2008, 0.6555], ["Si", 0.5647, 0.635, 0.9397], ["Si", 0.529, 0.2685, 0.868], ["O", 0.6912, 0.9574, 0.8819], ["O", 0.0733, 0.4356, 0.9187], ["O", 0.3278, 0.8209, 0.7322], ["O", 0.1564, 0.0403, 0.8291], ["O", 0.8421, 0.6305, 0.9582], ["O", 0.636, 0.6515, 0.7965], ["O", 0.4185, 0.0457, 0.7011], ["O", 0.9655, 0.6685, 0.7329], ["O", 0.0933, 0.3544, 0.7513], ["O", 0.5044, 0.07, 0.7553], ["Lu", 0.8563, 0.5591, 0.867], ["O", 0.1854, 0.8603, 0.662], ["Si", 0.4283, 0.411, 0.7463], ["Si", 0.859, 0.0706, 0.8876], ["Si", 0.6599, 0.4774, 0.6668], ["O", 0.2033, 0.5581, 0.7021], ["O", 0.5731, 0.7113, 0.8526], ["O", 0.6933, 0.5049, 0.7009], ["Si", 0.9452, 0.576, 0.7613], ["Lu", 0.8087, 0.2174, 0.8335], ["O", 0.6489, 0.792, 0.9566], ["Lu", 0.3796, 0.5282, 0.6803], ["O", 0.4437, 0.2475, 0.8978], ["O", 0.8486, 0.6862, 0.8332], ["O", 0.6373, 0.3652, 0.9619]]}, "structure_after_r2scan": {"lattice_angstrom": [[9.567, 5.524, 0.0], [-9.567, 5.524, 0.0], [0.0, 0.0, 45.566]], "sites_fractional": [["Ga", 0.0043, 0.5034, 0.617], ["Ga", 0.1693, 0.8364, 0.6201], ["Ga", 0.0047, 0.0024, 0.6183], ["Ga", 0.1657, 0.3361, 0.6172], ["Ga", 0.3367, 0.6679, 0.6131], ["Ga", 0.3368, 0.1708, 0.6161], ["Ga", 0.5051, 0.4993, 0.6125], ["Ga", 0.6712, 0.8348, 0.6164], ["Ga", 0.4991, 0.9943, 0.6143], ["Ga", 0.6677, 0.3303, 0.6132], ["Ga", 0.8339, 0.6642, 0.6131], ["Ga", 0.8323, 0.1663, 0.6131], ["N", 0.1683, 0.6717, 0.6023], ["N", 0.3324, 0.9994, 0.6025], ["N", 0.1673, 0.1707, 0.6026], ["N", 0.3347, 0.4965, 0.6017], ["N", 0.5063, 0.8327, 0.6003], ["N", 0.5034, 0.333, 0.6], ["N", 0.6694, 0.6689, 0.6006], ["N", 0.8384, 0.0001, 0.6019], ["N", 0.6636, 0.1638, 0.6004], ["N", 0.8369, 0.4973, 0.601], ["N", 0.0031, 0.8344, 0.6036], ["N", 0.0023, 0.3367, 0.6018], ["Ga", 0.1661, 0.6682, 0.5594], ["Ga", 0.3323, 0.9993, 0.5596], ["Ga", 0.1663, 0.1675, 0.5597], ["Ga", 0.3326, 0.4986, 0.5587], ["Ga", 0.5017, 0.8337, 0.5583], ["Ga", 0.4998, 0.3324, 0.558], ["Ga", 0.6671, 0.6679, 0.5582], ["Ga", 0.8344, 0.9993, 0.5592], ["Ga", 0.6658, 0.166, 0.558], ["Ga", 0.8344, 0.4993, 0.5584], ["Ga", 0.0019, 0.8348, 0.5598], ["Ga", 0.0011, 0.3346, 0.559], ["N", 0.0, 0.5, 0.5447], ["N", 0.1667, 0.8333, 0.5447], ["N", 0.0, 0.0, 0.5447], ["N", 0.1667, 0.3333, 0.5447], ["N", 0.3333, 0.6667, 0.5447], ["N", 0.3333, 0.1667, 0.5447], ["N", 0.5, 0.5, 0.5447], ["N", 0.6667, 0.8333, 0.5447], ["N", 0.5, 0.0, 0.5447], ["N", 0.6667, 0.3333, 0.5447], ["N", 0.8333, 0.6667, 0.5447], ["N", 0.8333, 0.1667, 0.5447], ["Ga", 0.0, 0.5, 0.5018], ["Ga", 0.1667, 0.8333, 0.5018], ["Ga", 0.0, 0.0, 0.5018], ["Ga", 0.1667, 0.3333, 0.5018], ["Ga", 0.3333, 0.6667, 0.5018], ["Ga", 0.3333, 0.1667, 0.5018], ["Ga", 0.5, 0.5, 0.5018], ["Ga", 0.6667, 0.8333, 0.5018], ["Ga", 0.5, 0.0, 0.5018], ["Ga", 0.6667, 0.3333, 0.5018], ["Ga", 0.8333, 0.6667, 0.5018], ["Ga", 0.8333, 0.1667, 0.5018], ["N", 0.1667, 0.6667, 0.4877], ["N", 0.3333, 1.0, 0.4877], ["N", 0.1667, 0.1667, 0.4877], ["N", 0.3333, 0.5, 0.4877], ["N", 0.5, 0.8333, 0.4877], ["N", 0.5, 0.3333, 0.4877], ["N", 0.6667, 0.6667, 0.4877], ["N", 0.8333, 1.0, 0.4877], ["N", 0.6667, 0.1667, 0.4877], ["N", 0.8333, 0.5, 0.4877], ["N", 0.0, 0.8333, 0.4877], ["N", 1.0, 0.3333, 0.4877], ["Ga", 0.1667, 0.6667, 0.4448], ["Ga", 0.3333, 1.0, 0.4448], ["Ga", 0.1667, 0.1667, 0.4448], ["Ga", 0.3333, 0.5, 0.4448], ["Ga", 0.5, 0.8333, 0.4448], ["Ga", 0.5, 0.3333, 0.4448], ["Ga", 0.6667, 0.6667, 0.4448], ["Ga", 0.8333, 1.0, 0.4448], ["Ga", 0.6667, 0.1667, 0.4448], ["Ga", 0.8333, 0.5, 0.4448], ["Ga", 0.0, 0.8333, 0.4448], ["Ga", 1.0, 0.3333, 0.4448], ["N", 0.0, 0.5, 0.4307], ["N", 0.1667, 0.8333, 0.4307], ["N", 0.0, 0.0, 0.4307], ["N", 0.1667, 0.3333, 0.4307], ["N", 0.3333, 0.6667, 0.4307], ["N", 0.3333, 0.1667, 0.4307], ["N", 0.5, 0.5, 0.4307], ["N", 0.6667, 0.8333, 0.4307], ["N", 0.5, 0.0, 0.4307], ["N", 0.6667, 0.3333, 0.4307], ["N", 0.8333, 0.6667, 0.4307], ["N", 0.8333, 0.1667, 0.4307], ["Ga", 0.0, 0.5, 0.3878], ["Ga", 0.1667, 0.8333, 0.3878], ["Ga", 0.0, 0.0, 0.3878], ["Ga", 0.1667, 0.3333, 0.3878], ["Ga", 0.3333, 0.6667, 0.3878], ["Ga", 0.3333, 0.1667, 0.3878], ["Ga", 0.5, 0.5, 0.3878], ["Ga", 0.6667, 0.8333, 0.3878], ["Ga", 0.5, 0.0, 0.3878], ["Ga", 0.6667, 0.3333, 0.3878], ["Ga", 0.8333, 0.6667, 0.3878], ["Ga", 0.8333, 0.1667, 0.3878], ["N", 0.1667, 0.6667, 0.3737], ["N", 0.3333, 1.0, 0.3737], ["N", 0.1667, 0.1667, 0.3737], ["N", 0.3333, 0.5, 0.3737], ["N", 0.5, 0.8333, 0.3737], ["N", 0.5, 0.3333, 0.3737], ["N", 0.6667, 0.6667, 0.3737], ["N", 0.8333, 1.0, 0.3737], ["N", 0.6667, 0.1667, 0.3737], ["N", 0.8333, 0.5, 0.3737], ["N", 0.0, 0.8333, 0.3737], ["N", 1.0, 0.3333, 0.3737], ["H", 0.3333, 1.0, 0.3513], ["H", 0.1667, 0.1667, 0.3513], ["H", 0.3333, 0.5, 0.3513], ["H", 0.5, 0.8333, 0.3513], ["H", 0.6667, 0.6667, 0.3513], ["H", 0.6667, 0.1667, 0.3513], ["H", 0.8333, 0.5, 0.3513], ["H", 0.0, 0.8333, 0.3513], ["H", 1.0, 0.3333, 0.3513], ["Ga", 0.0029, 0.5029, 0.0046], ["Ga", 0.1663, 0.8345, 0.9962], ["Ga", 0.9994, 0.001, 0.0002], ["Ga", 0.1653, 0.335, 0.0056], ["Ga", 0.3315, 0.67, 0.9967], ["Ga", 0.3286, 0.1685, 0.0007], ["Ga", 0.4948, 0.4977, 0.0015], ["Ga", 0.6644, 0.8242, 0.999], ["Ga", 0.4933, 0.9973, 0.0012], ["Ga", 0.6618, 0.3332, 0.0007], ["Ga", 0.8338, 0.6585, 0.9989], ["Ga", 0.8336, 0.1718, 0.9996], ["N", 0.1701, 0.6741, 0.0143], ["N", 0.3262, 0.0012, 0.0141], ["N", 0.1632, 0.1659, 0.0158], ["N", 0.3311, 0.5048, 0.0146], ["N", 0.502, 0.8312, 0.0134], ["N", 0.4945, 0.3317, 0.0149], ["N", 0.669, 0.6626, 0.0137], ["N", 0.8291, 0.9987, 0.0118], ["N", 0.6642, 0.1665, 0.0133], ["N", 0.8316, 0.4961, 0.0151], ["N", 0.9965, 0.8311, 0.0123], ["N", 0.9974, 0.3322, 0.0168], ["Ga", 0.1692, 0.6696, 0.0567], ["Ga", 0.3313, 0.9996, 0.0566], ["Ga", 0.1666, 0.1658, 0.058], ["Ga", 0.3338, 0.5025, 0.0573], ["Ga", 0.5001, 0.8323, 0.0563], ["Ga", 0.4989, 0.3328, 0.0573], ["Ga", 0.6678, 0.6666, 0.0567], ["Ga", 0.8324, 0.9997, 0.0561], ["Ga", 0.6664, 0.1667, 0.0566], ["Ga", 0.8326, 0.4998, 0.0575], ["Ga", 0.0001, 0.8325, 0.0559], ["Ga", 0.999, 0.3328, 0.0586], ["N", 0.0, 0.5, 0.071], ["N", 0.1667, 0.8333, 0.071], ["N", 0.0, 0.0, 0.071], ["N", 0.1667, 0.3333, 0.071], ["N", 0.3333, 0.6667, 0.071], ["N", 0.3333, 0.1667, 0.071], ["N", 0.5, 0.5, 0.071], ["N", 0.6667, 0.8333, 0.071], ["N", 0.5, 0.0, 0.071], ["N", 0.6667, 0.3333, 0.071], ["N", 0.8333, 0.6667, 0.071], ["N", 0.8333, 0.1667, 0.071], ["Ga", 0.0, 0.5, 0.114], ["Ga", 0.1667, 0.8333, 0.114], ["Ga", 0.0, 0.0, 0.114], ["Ga", 0.1667, 0.3333, 0.114], ["Ga", 0.3333, 0.6667, 0.114], ["Ga", 0.3333, 0.1667, 0.114], ["Ga", 0.5, 0.5, 0.114], ["Ga", 0.6667, 0.8333, 0.114], ["Ga", 0.5, 0.0, 0.114], ["Ga", 0.6667, 0.3333, 0.114], ["Ga", 0.8333, 0.6667, 0.114], ["Ga", 0.8333, 0.1667, 0.114], ["N", 0.1667, 0.6667, 0.128], ["N", 0.3333, 1.0, 0.128], ["N", 0.1667, 0.1667, 0.128], ["N", 0.3333, 0.5, 0.128], ["N", 0.5, 0.8333, 0.128], ["N", 0.5, 0.3333, 0.128], ["N", 0.6667, 0.6667, 0.128], ["N", 0.8333, 1.0, 0.128], ["N", 0.6667, 0.1667, 0.128], ["N", 0.8333, 0.5, 0.128], ["N", 0.0, 0.8333, 0.128], ["N", 1.0, 0.3333, 0.128], ["Ga", 0.1667, 0.6667, 0.171], ["Ga", 0.3333, 1.0, 0.171], ["Ga", 0.1667, 0.1667, 0.171], ["Ga", 0.3333, 0.5, 0.171], ["Ga", 0.5, 0.8333, 0.171], ["Ga", 0.5, 0.3333, 0.171], ["Ga", 0.6667, 0.6667, 0.171], ["Ga", 0.8333, 1.0, 0.171], ["Ga", 0.6667, 0.1667, 0.171], ["Ga", 0.8333, 0.5, 0.171], ["Ga", 0.0, 0.8333, 0.171], ["Ga", 1.0, 0.3333, 0.171], ["N", 0.0, 0.5, 0.185], ["N", 0.1667, 0.8333, 0.185], ["N", 0.0, 0.0, 0.185], ["N", 0.1667, 0.3333, 0.185], ["N", 0.3333, 0.6667, 0.185], ["N", 0.3333, 0.1667, 0.185], ["N", 0.5, 0.5, 0.185], ["N", 0.6667, 0.8333, 0.185], ["N", 0.5, 0.0, 0.185], ["N", 0.6667, 0.3333, 0.185], ["N", 0.8333, 0.6667, 0.185], ["N", 0.8333, 0.1667, 0.185], ["Ga", 0.0, 0.5, 0.228], ["Ga", 0.1667, 0.8333, 0.228], ["Ga", 0.0, 0.0, 0.228], ["Ga", 0.1667, 0.3333, 0.228], ["Ga", 0.3333, 0.6667, 0.228], ["Ga", 0.3333, 0.1667, 0.228], ["Ga", 0.5, 0.5, 0.228], ["Ga", 0.6667, 0.8333, 0.228], ["Ga", 0.5, 0.0, 0.228], ["Ga", 0.6667, 0.3333, 0.228], ["Ga", 0.8333, 0.6667, 0.228], ["Ga", 0.8333, 0.1667, 0.228], ["N", 0.1667, 0.6667, 0.242], ["N", 0.3333, 1.0, 0.242], ["N", 0.1667, 0.1667, 0.242], ["N", 0.3333, 0.5, 0.242], ["N", 0.5, 0.8333, 0.242], ["N", 0.5, 0.3333, 0.242], ["N", 0.6667, 0.6667, 0.242], ["N", 0.8333, 1.0, 0.242], ["N", 0.6667, 0.1667, 0.242], ["N", 0.8333, 0.5, 0.242], ["N", 0.0, 0.8333, 0.242], ["N", 1.0, 0.3333, 0.242], ["H", 0.3333, 1.0, 0.2644], ["H", 0.1667, 0.1667, 0.2644], ["H", 0.3333, 0.5, 0.2644], ["H", 0.5, 0.8333, 0.2644], ["H", 0.6667, 0.6667, 0.2644], ["H", 0.6667, 0.1667, 0.2644], ["H", 0.8333, 0.5, 0.2644], ["H", 0.0, 0.8333, 0.2644], ["H", 1.0, 0.3333, 0.2644], ["O", 0.9846, 0.6705, 0.9028], ["Lu", 0.154, 0.6561, 0.9286], ["O", 0.0458, 0.0807, 0.7694], ["O", 0.6482, 0.1705, 0.8061], ["O", 0.3876, 0.3836, 0.7103], ["O", 0.6318, 0.8344, 0.7661], ["O", 0.684, 0.9573, 0.8244], ["O", 0.8709, 0.2228, 0.9602], ["O", 0.3247, 0.9465, 0.8015], ["O", 0.1373, 0.3091, 0.9641], ["O", 0.5144, 0.7318, 0.6989], ["O", 0.299, 0.1806, 0.9595], ["Si", 0.7207, 0.2243, 0.9054], ["Lu", 0.3704, 0.059, 0.9291], ["Si", 0.0191, 0.3535, 0.9503], ["O", 0.8476, 0.1894, 0.9028], ["O", 0.1502, 0.2216, 0.9144], ["O", 0.773, 0.3932, 0.9144], ["Lu", 0.9416, 0.1313, 0.6824], ["Lu", 0.1083, 0.3991, 0.8747], ["O", 0.7203, 0.0032, 0.6999], ["Lu", 0.6602, 0.2808, 0.7688], ["O", 0.9067, 0.9581, 0.9049], ["Si", 0.3146, 0.7913, 0.8727], ["O", 0.5918, 0.0998, 0.9213], ["O", 0.8203, 0.5417, 0.7803], ["Lu", 0.2623, 0.6112, 0.7513], ["Si", 0.2969, 0.9964, 0.8328], ["Lu", 0.887, 0.7017, 0.6953], ["O", 0.9586, 0.3201, 0.6982], ["Si", 0.3746, 0.98, 0.7345], ["O", 0.2878, 0.3729, 0.8651], ["Lu", 0.527, 0.9473, 0.7927], ["O", 0.2344, 0.9867, 0.7418], ["O", 0.1825, 0.9957, 0.9054], ["O", 0.0991, 0.6123, 0.7735], ["O", 0.8822, 0.3862, 0.7531], ["O", 0.6174, 0.4217, 0.86], ["O", 0.4087, 0.6959, 0.7911], ["Si", 0.1399, 0.211, 0.7475], ["O", 0.4272, 0.1463, 0.8432], ["O", 0.6528, 0.5546, 0.9209], ["O", 0.5321, 0.4947, 0.6535], ["O", 0.4946, 0.6558, 0.9122], ["Lu", 0.6438, 0.1395, 0.679], ["O", 0.9001, 0.809, 0.7799], ["O", 0.8311, 0.1322, 0.7541], ["O", 0.5035, 0.9732, 0.6541], ["O", 0.2945, 0.2747, 0.7608], ["O", 0.0262, 0.5214, 0.6574], ["Lu", 0.8352, 0.943, 0.7514], ["Lu", 0.9983, 0.8472, 0.9255], ["O", 0.9331, 0.4048, 0.8557], ["Lu", 0.5155, 0.8658, 0.9336], ["O", 0.3475, 0.6641, 0.6521], ["O", 0.8058, 0.6147, 0.6524], ["Lu", 0.187, 0.1451, 0.8743], ["Si", 0.944, 0.284, 0.7658], ["O", 0.0293, 0.0295, 0.9597], ["O", 0.6626, 0.2188, 0.8712], ["O", 0.4558, 0.8398, 0.8538], ["Si", 0.0794, 0.4439, 0.6797], ["Si", 0.6114, 0.8544, 0.8522], ["O", 0.8125, 0.1654, 0.6523], ["Lu", 0.3389, 0.8053, 0.6816], ["O", 0.4767, 0.5058, 0.9623], ["Si", 0.6734, 0.8418, 0.6901], ["O", 0.706, 0.8335, 0.6559], ["Lu", 0.1248, 0.9496, 0.7831], ["Lu", 0.2196, 0.0578, 0.6848], ["O", 0.2167, 0.6267, 0.8782], ["Lu", 0.4961, 0.5199, 0.876], ["Si", 0.1566, 0.1795, 0.9472], ["O", 0.0991, 0.1416, 0.7149], ["O", 0.0297, 0.0198, 0.6589], ["Si", 0.8025, 0.6641, 0.7986], ["O", 0.3357, 0.6909, 0.9569], ["O", 0.5565, 0.3773, 0.7546], ["O", 0.452, 0.973, 0.9631], ["O", 0.6568, 0.3327, 0.6554], ["O", 0.2444, 0.87, 0.8562], ["O", 0.0362, 0.4958, 0.9654], ["Si", 0.7319, 0.4813, 0.9395], ["O", 0.9568, 0.295, 0.8004], ["O", 0.9725, 0.1474, 0.8623], ["Si", 0.5375, 0.6766, 0.779], ["O", 0.155, 0.3652, 0.6597], ["O", 0.3475, 0.8515, 0.9067], ["O", 0.1488, 0.8266, 0.9559], ["O", 0.4472, 0.5507, 0.7546], ["O", 0.7966, 0.8265, 0.7094], ["O", 0.3436, 0.1918, 0.655], ["Si", 0.5679, 0.6263, 0.9396], ["Si", 0.5347, 0.2556, 0.8674], ["O", 0.6952, 0.9526, 0.8807], ["O", 0.0741, 0.4252, 0.9189], ["O", 0.3382, 0.8164, 0.7326], ["O", 0.1688, 0.0273, 0.8288], ["O", 0.8419, 0.6236, 0.9582], ["O", 0.6398, 0.6309, 0.7953], ["O", 0.4168, 0.0382, 0.7009], ["O", 0.9665, 0.6471, 0.73], ["O", 0.1026, 0.3395, 0.7519], ["O", 0.515, 0.0677, 0.7543], ["Lu", 0.863, 0.5431, 0.8667], ["O", 0.1793, 0.8525, 0.6623], ["Si", 0.4326, 0.3977, 0.7439], ["Si", 0.8624, 0.0565, 0.8889], ["Si", 0.6623, 0.4775, 0.6663], ["O", 0.2083, 0.5552, 0.7019], ["O", 0.5939, 0.7033, 0.8522], ["O", 0.6974, 0.513, 0.7001], ["Si", 0.9496, 0.5588, 0.759], ["Lu", 0.8145, 0.2007, 0.8338], ["O", 0.6495, 0.7822, 0.957], ["Lu", 0.3826, 0.5237, 0.6801], ["O", 0.4376, 0.2293, 0.8958], ["O", 0.8567, 0.6637, 0.8309], ["O", 0.6403, 0.3566, 0.9618]]}, "definitions": "The barrier for holes is the channel's valence edge less the insulator's, and that for electrons is the insulator's conduction edge less the channel's. By our own rule, the glass's valence edge passes over one filled level for every 20 anions, which in oxides usually puts it 0.2 to 0.7 eV under the highest, and with nitrogen can put it further. Its conduction edge passes over up to as many empty levels that are spread over fewer than ten atoms.", "run_times": ["r²SCAN and HSE06 on the channel's crystal (4 atoms): 11 s on 16 vCPUs (Intel Xeon).", "melt, quench and vibrations of the glass with PET-MAD, 6 runs (110 atoms): 1,744 to 3,877 s each on 4 vCPUs (AMD EPYC).", "r²SCAN relaxation of the glass in the DFT code, 6 runs (110 atoms): 116 to 485 s each on 16 vCPUs (AMD EPYC, Intel Xeon).", "levels of the glass in the DFT code, once with HSE06 and twice with dielectric-dependent PBE0, 6 runs (110 atoms): 393 to 853 s each on 16 vCPUs (AMD EPYC, Intel Xeon).", "melt and quench of the insulator on the channel with PET-MAD, 10 runs (287 atoms): 1,226 to 1,706 s each on 16 vCPUs (AMD EPYC).", "r²SCAN relaxation of the stack in the DFT code, 10 runs (377 atoms): 458 to 959 s each on 16 vCPUs (Intel Xeon)."]}